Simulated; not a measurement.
{"material": "Cr(110) on Pt₂Si(101) (ThH₂ structure)", "family": "metal films on silicides and a germanide", "design": {"metal": "Cr(110)", "substrate": "Pt2Si(101)"}, "interface": "Cr(110) on Pt₂Si(101) (ThH₂ structure)", "metal_structure": "bcc", "model": "A clean film on a clean face, at 0 K. It is strained to a common cell with at least six of its atoms to a layer, and never to a smaller one or a multiple of that, even where the two lattices match, so it usually meets the face at many different sites. The work of adhesion is the work to part them, or twice the metal's surface energy if that is less. The contact angle follows from it by the Young–Dupré equation.", "method": "r²SCAN+rVV10 with PAW at 450 eV, in our DFT code. The learned potential PET-MAD searched for the face's reconstruction and the film's placing, and DFT relaxed the lowest that it found, with the ceramic's lower half held and the film's outer layers rigid. There is no dipole correction. Each material's crystal and surface energy, and an insulator's band edges, were calculated once beforehand, and aren't among this design's timed runs.", "check_against_measurements": {"summary": "No measurement of wetting was found for these crystals, so the values are unchecked. On insulating oxides and halides, the same method's changes were 0.73 J/m² off, against 0.84 for predicting none.", "properties": {}}, "warnings": ["This method makes chromium far too magnetic, with 2.4 to 2.8 μB inside test films and a lattice constant of 2.945 Å in our DFT code, and 2.7 μB and 2.950 Å for the crystal in VASP, against a measured 0.62 μB and 2.884 Å (as quoted by Harris-Lee et al. 2021, arXiv:2103.02532). Held nonmagnetic, in cells of other strains, its surface energy was a quarter higher, and its work to part about 0.1 J/m² higher on three oxides and 1.0 higher on one nitride. So its values needn't be real chromium's.", "The pair was screened for reactions by a potential with no spin, which can miss this metal's."], "work_of_adhesion_J_per_m2": 3.69, "work_to_part_J_per_m2": 3.69, "work_to_part_before_sides_relax_J_per_m2": 4.05, "work_to_part_by_PET_MAD_J_per_m2": 3.42, "given_back_as_sides_relax_J_per_m2": {"film": 0.16, "ceramic": 0.21}, "contact_angle_degrees": 80, "metal_surface_energy_J_per_m2": 3.13, "ceramic_surface_energy_mean_of_both_faces_J_per_m2": 1.71, "first_layer_above_highest_ceramic_atom_angstrom": 2.08, "first_layer_to_nearest_ceramic_atom": {"Cr–Pt": {"least_angstrom": 2.47, "mean_angstrom": 2.65, "film_atoms": 16, "film_atoms_near_the_least": 15, "near_means_within_angstrom": 0.35}, "Cr–Si": {"least_angstrom": 2.63, "mean_angstrom": 2.88, "film_atoms": 16, "film_atoms_near_the_least": 11, "near_means_within_angstrom": 0.35}}, "in_the_top_angstrom_of_a_cell_of_the_bare_face": "1 Pt and 1 Si", "area_angstrom2": 98.0, "film_principal_strains": [0.046, -0.0449], "angle_as_laid_between_film_shortest_in_plane_bond_and_face_shortest_repeat_degrees": 4.9, "k_mesh": [4, 2, 1], "crystals": ["Pt₂Si is indexed in I4/mmm, with a = 3.935 Å, c = 5.933 Å, as DFT relaxed it. It started from the Crystallography Open Database's entry 1539010, which PET-MAD relaxed first."], "structure_relaxed_by_PET_MAD": {"cell_angstrom": [[-6.231, 3.444, 0.0], [-9.777, -10.331, 0.0], [0.0, 0.0, 26.83]], "elements": ["Pt", "Pt", "Pt", "Pt", "Pt", "Pt", "Pt", "Si", "Si", "Si", "Si", "Si", "Si", "Si", "Pt", "Pt", "Pt", "Pt", "Pt", "Pt", "Pt", "Pt", "Pt", "Pt", "Pt", "Pt", "Pt", "Pt", "Si", "Si", "Si", "Si", "Si", "Si", "Si", "Pt", "Pt", "Pt", "Pt", "Pt", "Pt", "Pt", "Pt", "Pt", "Pt", "Pt", "Pt", "Pt", "Pt", "Si", "Si", "Si", "Si", "Si", "Si", "Si", "Pt", "Pt", "Pt", "Pt", "Pt", "Pt", "Pt", "Cr", "Cr", "Cr", "Cr", "Cr", "Cr", "Cr", "Cr", "Cr", "Cr", "Cr", "Cr", "Cr", "Cr", "Cr", "Cr", "Cr", "Cr", "Cr", "Cr", "Cr", "Cr", "Cr", "Cr", "Cr", "Cr", "Cr", "Cr", "Cr", "Cr", "Cr", "Cr", "Cr", "Cr", "Cr", "Cr", "Cr", "Cr", "Cr", "Cr", "Cr", "Cr", "Cr", "Cr", "Cr", "Cr", "Cr", "Cr", "Cr", "Cr", "Cr", "Cr", "Cr", "Cr", "Cr", "Cr", "Cr", "Cr", "Cr", "Cr", "Cr", "Cr", "Cr", "Cr"], "positions_angstrom": [[-8.539, -4.274, 5.5], [-12.606, -4.274, 5.5], [-6.636, -0.83, 5.5], [-4.472, -4.274, 5.5], [-10.442, -7.718, 5.5], [-4.732, 2.613, 5.5], [-2.569, -0.83, 5.5], [-10.542, -5.414, 6.004], [-14.609, -5.414, 6.004], [-8.638, -1.97, 6.004], [-6.475, -5.414, 6.004], [-2.668, 1.473, 6.004], [-6.735, 1.473, 6.004], [-4.572, -1.97, 6.004], [-8.441, -6.575, 6.941], [-12.508, -6.575, 6.941], [-6.538, -3.131, 6.941], [-10.605, -3.131, 6.941], [-0.567, 0.312, 6.941], [-4.634, 0.312, 6.941], [-8.701, 0.312, 6.941], [-10.474, -5.451, 8.523], [-14.541, -5.451, 8.523], [-8.571, -2.007, 8.523], [-6.407, -5.451, 8.523], [-2.601, 1.436, 8.523], [-6.668, 1.436, 8.523], [-4.504, -2.007, 8.523], [-8.394, -6.599, 9.353], [-12.461, -6.599, 9.353], [-6.491, -3.156, 9.353], [-10.558, -3.156, 9.353], [-0.521, 0.288, 9.353], [-4.588, 0.288, 9.353], [-8.655, 0.288, 9.353], [-8.464, -4.311, 10.221], [-12.588, -4.302, 10.201], [-6.582, -0.873, 10.136], [-4.414, -4.286, 10.145], [-10.392, -7.728, 10.167], [-4.686, 2.58, 10.186], [-2.531, -0.846, 10.198], [-8.439, -6.629, 11.826], [-12.39, -6.614, 11.778], [-6.414, -3.106, 11.78], [-10.535, -3.162, 11.687], [-0.538, 0.364, 11.758], [-4.658, 0.174, 11.779], [-8.53, 0.255, 11.721], [-8.315, -4.346, 12.802], [-12.577, -4.333, 12.744], [-6.391, -0.951, 13.443], [-4.305, -4.35, 12.574], [-10.384, -7.67, 13.423], [-4.654, 2.561, 12.606], [-2.426, -0.871, 12.752], [-10.439, -5.284, 13.319], [-14.547, -5.508, 13.342], [-8.535, -2.038, 13.253], [-6.262, -5.479, 13.32], [-2.679, 1.41, 13.302], [-6.629, 1.448, 13.29], [-4.307, -2.132, 13.329], [-12.874, -0.794, 15.454], [-8.706, 0.919, 15.301], [-15.713, -5.212, 15.563], [-11.649, -3.538, 15.319], [-13.845, 1.774, 15.554], [-19.744, -6.91, 15.351], [-14.565, -7.792, 15.203], [-16.82, -2.714, 15.597], [-15.365, -0.369, 15.347], [-11.542, 1.307, 15.566], [-18.073, -4.683, 15.56], [-14.292, -3.03, 15.269], [-10.347, -1.233, 15.203], [-6.213, 0.435, 15.546], [-17.12, -7.302, 15.315], [-12.938, -5.56, 15.374], [-14.805, -1.727, 17.272], [-10.81, -0.007, 17.29], [-17.702, -6.035, 17.337], [-13.652, -4.286, 17.22], [-9.707, -2.575, 17.249], [-11.908, 2.598, 17.388], [-16.558, -8.572, 17.302], [-18.818, -3.43, 17.341], [-13.409, 0.432, 17.367], [-9.35, 2.16, 17.212], [-16.197, -3.894, 17.403], [-12.258, -2.134, 17.25], [-8.272, -0.39, 17.3], [-20.219, -5.6, 17.279], [-15.105, -6.49, 17.301], [-11.103, -4.717, 17.342], [-12.801, -0.857, 19.248], [-8.799, 0.865, 19.248], [-15.688, -5.162, 19.248], [-11.687, -3.44, 19.248], [-13.915, 1.726, 19.248], [-19.69, -6.883, 19.248], [-14.574, -7.744, 19.248], [-16.803, -2.579, 19.248], [-15.359, -0.426, 19.248], [-11.357, 1.295, 19.248], [-18.247, -4.731, 19.248], [-14.245, -3.009, 19.248], [-10.243, -1.287, 19.248], [-6.241, 0.434, 19.248], [-17.132, -7.314, 19.248], [-13.13, -5.592, 19.248], [-14.802, -1.718, 21.33], [-10.8, 0.004, 21.33], [-17.689, -6.022, 21.33], [-13.688, -4.301, 21.33], [-9.686, -2.579, 21.33], [-11.914, 2.587, 21.33], [-16.575, -8.605, 21.33], [-18.804, -3.44, 21.33], [-13.358, 0.434, 21.33], [-9.356, 2.156, 21.33], [-16.246, -3.87, 21.33], [-12.244, -2.148, 21.33], [-8.242, -0.426, 21.33], [-20.248, -5.592, 21.33], [-15.131, -6.453, 21.33], [-11.129, -4.731, 21.33]]}, "structure_relaxed_by_DFT": {"cell_angstrom": [[-6.231, 3.444, 0.0], [-9.777, -10.331, 0.0], [0.0, 0.0, 26.83]], "elements": ["Pt", "Pt", "Pt", "Pt", "Pt", "Pt", "Pt", "Si", "Si", "Si", "Si", "Si", "Si", "Si", "Pt", "Pt", "Pt", "Pt", "Pt", "Pt", "Pt", "Pt", "Pt", "Pt", "Pt", "Pt", "Pt", "Pt", "Si", "Si", "Si", "Si", "Si", "Si", "Si", "Pt", "Pt", "Pt", "Pt", "Pt", "Pt", "Pt", "Pt", "Pt", "Pt", "Pt", "Pt", "Pt", "Pt", "Si", "Si", "Si", "Si", "Si", "Si", "Si", "Pt", "Pt", "Pt", "Pt", "Pt", "Pt", "Pt", "Cr", "Cr", "Cr", "Cr", "Cr", "Cr", "Cr", "Cr", "Cr", "Cr", "Cr", "Cr", "Cr", "Cr", "Cr", "Cr", "Cr", "Cr", "Cr", "Cr", "Cr", "Cr", "Cr", "Cr", "Cr", "Cr", "Cr", "Cr", "Cr", "Cr", "Cr", "Cr", "Cr", "Cr", "Cr", "Cr", "Cr", "Cr", "Cr", "Cr", "Cr", "Cr", "Cr", "Cr", "Cr", "Cr", "Cr", "Cr", "Cr", "Cr", "Cr", "Cr", "Cr", "Cr", "Cr", "Cr", "Cr", "Cr", "Cr", "Cr", "Cr", "Cr", "Cr", "Cr"], "positions_angstrom": [[-8.539, -4.274, 5.5], [-12.606, -4.274, 5.5], [-6.636, -0.83, 5.5], [-4.472, -4.274, 5.5], [-10.442, -7.718, 5.5], [-4.732, 2.613, 5.5], [-2.569, -0.83, 5.5], [-10.542, -5.414, 6.004], [-14.609, -5.414, 6.004], [-8.638, -1.97, 6.004], [-6.475, -5.414, 6.004], [-2.668, 1.473, 6.004], [-6.735, 1.473, 6.004], [-4.572, -1.97, 6.004], [-8.441, -6.575, 6.941], [-12.508, -6.575, 6.941], [-6.538, -3.131, 6.941], [-10.605, -3.131, 6.941], [-0.567, 0.312, 6.941], [-4.634, 0.312, 6.941], [-8.701, 0.312, 6.941], [-10.474, -5.451, 8.523], [-14.541, -5.451, 8.523], [-8.571, -2.007, 8.523], [-6.407, -5.451, 8.523], [-2.601, 1.436, 8.523], [-6.668, 1.436, 8.523], [-4.504, -2.007, 8.523], [-8.394, -6.599, 9.353], [-12.461, -6.599, 9.353], [-6.491, -3.156, 9.353], [-10.558, -3.156, 9.353], [-0.521, 0.288, 9.353], [-4.588, 0.288, 9.353], [-8.655, 0.288, 9.353], [-8.464, -4.311, 10.198], [-12.58, -4.304, 10.199], [-6.578, -0.868, 10.13], [-4.412, -4.289, 10.137], [-10.385, -7.739, 10.163], [-4.674, 2.584, 10.155], [-2.519, -0.857, 10.195], [-8.441, -6.642, 11.811], [-12.372, -6.615, 11.781], [-6.424, -3.093, 11.77], [-10.528, -3.171, 11.694], [-0.516, 0.334, 11.747], [-4.628, 0.19, 11.752], [-8.526, 0.239, 11.733], [-8.338, -4.343, 12.715], [-12.563, -4.338, 12.745], [-6.442, -0.977, 13.373], [-4.325, -4.332, 12.561], [-10.387, -7.698, 13.329], [-4.626, 2.55, 12.552], [-2.392, -0.907, 12.736], [-10.431, -5.308, 13.362], [-14.539, -5.521, 13.35], [-8.567, -2.053, 13.297], [-6.292, -5.475, 13.287], [-2.649, 1.384, 13.3], [-6.573, 1.423, 13.318], [-4.327, -2.1, 13.317], [-12.848, -0.83, 15.524], [-8.759, 0.881, 15.319], [-15.681, -5.204, 15.61], [-11.643, -3.509, 15.364], [-13.846, 1.78, 15.619], [-19.726, -6.93, 15.339], [-14.494, -7.761, 15.239], [-16.787, -2.68, 15.691], [-15.354, -0.424, 15.361], [-11.484, 1.285, 15.624], [-18.101, -4.704, 15.616], [-14.27, -3.058, 15.242], [-10.299, -1.279, 15.272], [-6.232, 0.414, 15.623], [-17.12, -7.277, 15.319], [-12.993, -5.591, 15.436], [-14.777, -1.724, 17.538], [-10.786, -0.006, 17.54], [-17.674, -6.039, 17.57], [-13.642, -4.302, 17.517], [-9.69, -2.584, 17.506], [-11.891, 2.585, 17.623], [-16.553, -8.593, 17.539], [-18.793, -3.45, 17.584], [-13.377, 0.429, 17.605], [-9.331, 2.155, 17.503], [-16.196, -3.893, 17.634], [-12.233, -2.156, 17.509], [-8.257, -0.421, 17.559], [-20.216, -5.597, 17.525], [-15.087, -6.48, 17.537], [-11.093, -4.733, 17.576], [-12.782, -0.863, 19.64], [-8.78, 0.859, 19.64], [-15.669, -5.168, 19.64], [-11.667, -3.446, 19.64], [-13.896, 1.72, 19.64], [-19.671, -6.89, 19.64], [-14.555, -7.75, 19.64], [-16.784, -2.585, 19.64], [-15.34, -0.433, 19.64], [-11.338, 1.289, 19.64], [-18.227, -4.737, 19.64], [-14.226, -3.016, 19.64], [-10.224, -1.294, 19.64], [-6.222, 0.428, 19.64], [-17.113, -7.32, 19.64], [-13.111, -5.598, 19.64], [-14.783, -1.724, 21.723], [-10.781, -0.002, 21.723], [-17.67, -6.029, 21.723], [-13.668, -4.307, 21.723], [-9.666, -2.585, 21.723], [-11.895, 2.58, 21.723], [-16.556, -8.611, 21.723], [-18.785, -3.446, 21.723], [-13.339, 0.428, 21.723], [-9.337, 2.15, 21.723], [-16.226, -3.876, 21.723], [-12.225, -2.155, 21.723], [-8.223, -0.433, 21.723], [-20.228, -5.598, 21.723], [-15.112, -6.459, 21.723], [-11.11, -4.737, 21.723]]}, "notes_on_the_results": {"warnings": ["The ceramic itself would cleave for less than the work of adhesion, at 3.42 J/m²."]}, "run_times": ["search of a film's placings with PET-MAD (127 atoms): 132 s on 16 vCPUs (AMD EPYC).", "r²SCAN+rVV10 relaxation of a slab in our DFT code (127 atoms): 1,423 s on 60 vCPUs (Intel Xeon).", "r²SCAN+rVV10 relaxation of a slab in our DFT code, 6 runs (63 to 64 atoms): 43 to 1,746 s each on 16 vCPUs (AMD EPYC, Intel Xeon)."]}